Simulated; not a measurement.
{"formula": "Ba4CoTaO8", "space_group": "Cmmm", "property": "band gap", "method": {"name": "HSE06, without phonons or spin–orbit coupling, but for the values that name the coupling", "program": "dft", "known_error": "In our tests on 44 magnetic insulators of 3d metals, HSE06 missed the measured gap, mostly an edge of absorption, by 0.7 eV on average, and was usually too wide."}, "notes": ["Whether the gap is direct is judged in the zone of the magnetic cell, which is twice as large as the crystal's primitive cell and folds its bands.", "Excitations within a partly filled d shell can absorb light far below this gap.", "That is with the moments along c, and is only an estimate, since a magnet's band edges may be other states in the two methods.", "The remaining notes are on the crystal's structure and ground state.", "r²SCAN+U can choose the wrong magnetic order, or give one to a crystal that really has none."], "values": {"band_gap_eV": 3.09, "gap_type": "indirect", "least_direct_gap_eV": 3.16, "band_gap_with_spin_orbit_eV": 3.08, "sizes_of_the_largest_moments_within_atomic_spheres_μB": {"Co": 3.04, "O": 0.23}}, "structure": {"cell": {"a": 5.816, "b": 13.144, "c": 5.802}, "sites": [["Ba", "4i", 0, 0.3558, 0], ["Ba", "4j", 0, 0.1423, 0.5], ["Co", "2a", 0, 0, 0], ["Ta", "2c", 0.5, 0, 0.5], ["O", "4i", 0, 0.1467, 0], ["O", "4j", 0, 0.3463, 0.5], ["O", "8o", 0.2592, 0, 0.258]], "relaxed_in": "r²SCAN+U (U = 2.3 eV on Co)", "starting_structure": "a calculated one, made by putting other elements into a structure from the Materials Project or the Crystallography Open Database and relaxing it with the learned potential PET-OMat"}, "ground_state": {"method": "r²SCAN+U", "program": "dft", "energy_above_hull_meV_per_atom": 0, "band_gap_eV": 1.81, "band_gap_with_spin_orbit_eV": 1.8, "magnetic_order": "antiferromagnetic", "kind_of_order_is_decided_in_this_method": false}, "notes_on_the_results": {"notes": ["The gap with spin–orbit coupling is HSE06's, less the 0.01 eV that the coupling takes from the gap in r²SCAN+U on this structure."]}, "run_times": {"this_property": ["HSE06 single point with band energies (28 atoms, 18 k-points, bands at 9 k-points, spin-polarised): 89 s on 16 vCPUs (AMD EPYC)."]}}